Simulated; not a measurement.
{"material": "amorphous P₀.₈Sc₀.₂O₂.₃ on InP", "family": "amorphous insulators on silicon, germanium and other cubic channels", "design": {"channel": "InP", "host": "P", "guest": "Sc", "share": 0.2, "nitrogen": 0}, "what": "band alignment of amorphous P₀.₈Sc₀.₂O₂.₃ and InP(001), as the mean of 10 stacks", "method": "A stack is periodic, with two abrupt interfaces on InP(001), and has no native oxide, interlayer, hydrogen or fixed charge. Both of the channel's faces end in In. The insulator has just enough extra anions to take the electrons of the faces' cut bonds. The insulator was melted and quenched between the faces by the learned potential PET-MAD, with every mass set to 25 u, under restraints that keep the channel whole, its back bonds free of anions, the anions apart and the film unpolarised. Then r²SCAN relaxed it for up to about eight steps at one k-point, with the channel's inner planes held, and lined up the two sides by the potentials at their atoms. The insulator's edges are medians over 5 cells of the glass alone, which PET-MAD quenched and r²SCAN relaxed. They are from PBE0 with 1/ε∞ of exact exchange, in one snapshot of PET-MAD's zero-point and 300 K vibrations. The channel's edges are HSE06's at r²SCAN's lattice, with the valence edge raised as spin–orbit coupling raises r²SCAN's. The code is our DFT code, but for the channel's lattice and spin–orbit shift and the glass's ε∞, which are VASP's. The optical permittivity is from r²SCAN in VASP.", "check_against_measurements": {"summary": "This method failed its check, against internal photoemission from one group on 12 channels and photoemission from seven groups on silicon. Between channels, a change in the insulator's conduction edge over the channel's valence edge was 0.68 eV off (root mean square), where 0.5 was allowed and predicting no change gives 0.70. A change of insulator was 0.69 eV off for electrons, against 0.64, and 0.87 for holes, against 0.92. Without silica, both were about twice as far off as predicting no change. Against internal photoemission, the conduction edges of insulators other than silica lay 0.5 eV too low on silicon, on average, and 0.5 eV too high on germanium. Barriers for holes were 0.7 eV too high on average, and Al₂O₃'s and HfO₂'s on silicon 0.9 to 2.3 eV too high. Nine of the alloy channels weren't compared, SiGe among them. The channel's gap, which the barrier for electrons subtracts, is unchecked, as are the density, the permittivity and the bonds.", "properties": {}}, "caveats": ["The potential feels no long-range field, and it sets where the ions near the interface end up, and so the interface's dipole. Melting eight pairs again in r²SCAN moved their mean barriers by up to 0.7 eV, and the standard errors leave that out.", "A stack has a gap if r²SCAN gives it over 0.3 eV at its one k-point. The others are averaged in, and the mean is unsound if they are the majority.", "By our own rule, a cell is partly crystallised if its cations' strongest Bragg peak is over half a perfect crystal's. Glassy ones have 0.15 to 0.4 of it, and some lie between.", "The hybrid's gaps of these glasses can miss those of real films by about 2 eV either way. Silica's is 9.9 eV against a measured 8.9 (Afanas'ev and Stesmans, 2000)."], "percent_of_stacks_with_a_gap": 70.0, "channel_gap_ev": 1.329, "values": {"electron_barrier_ev": 4.974, "hole_barrier_ev": 2.552, "insulator_gap_ev": 8.855, "density_g_cm3": 2.219, "optical_permittivity": 2.248}, "standard_errors_of_sampling": {"electron_barrier_ev": 0.165, "hole_barrier_ev": 0.187, "insulator_gap_ev": 0.18, "density_g_cm3": 0.06, "optical_permittivity": 0.043}, "standard_deviation_between_stacks_ev": 0.469, "with_the_glass_edges_from": {"r2scan": {"electron_barrier_ev": 3.367, "hole_barrier_ev": 0.299}, "hse06": {"electron_barrier_ev": 4.046, "hole_barrier_ev": 1.125}, "dielectric_dependent_pbe0_at_rest": {"electron_barrier_ev": 5.285, "hole_barrier_ev": 2.719}}, "partly_crystallised_but_counted_with_the_rest": {"stacks": "0 of 10", "cells_of_the_glass": "0 of 5"}, "definitions": "The barrier for holes is the channel's valence edge less the insulator's, and that for electrons is the insulator's conduction edge less the channel's. By our own rule, the glass's valence edge passes over one filled level for every 20 anions, which in oxides usually puts it 0.2 to 0.7 eV under the highest, and with nitrogen can put it further. Its conduction edge passes over up to as many empty levels that are spread over fewer than ten atoms.", "run_times": ["r²SCAN and HSE06 on the channel's crystal in our DFT code (8 atoms): 28 s on 16 vCPUs (AMD EPYC).", "melt, quench and vibrations of the glass with PET-MAD, 6 runs (112 atoms): 2,142 to 3,061 s each on 4 vCPUs (AMD EPYC).", "r²SCAN relaxation of the glass in our DFT code, 5 runs (112 atoms): 196 to 743 s each on 16 vCPUs (AMD EPYC, Intel Xeon).", "levels of the glass in our DFT code, once with HSE06 and twice with dielectric-dependent PBE0, 5 runs (112 atoms): 290 to 446 s each on 16 vCPUs (AMD EPYC, Intel Xeon).", "r²SCAN relaxation of the glass in our DFT code, with no result: 1,686 s on 16 vCPUs (Intel Xeon).", "melt and quench of the insulator on the channel with PET-MAD, 10 runs (252 atoms): 598 to 1,652 s each on 16 vCPUs (AMD EPYC, Intel Xeon).", "r²SCAN relaxation of the stack in our DFT code, 10 runs (252 atoms): 284 to 575 s each on 16 vCPUs (AMD EPYC, Intel Xeon)."]}